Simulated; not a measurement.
{"formula": "Rb3AuGe4", "space_group": "Pmmn", "property": "point defect", "of": {"defect": "Al on Ge's site", "site": ["Ge", "4e", 0.25, 0.6404, 0.1724]}, "method": {"name": "HSE06 supercell at one k-point, with the atoms held where r²SCAN left them after a search in PBEsol, and corrected for its size", "program": "VASP 6.6.1, with our DFT code for the band gap and the permittivities, and pydefect 0.10.1 for the correction"}, "notes": ["Charges from +1 to −1 were calculated, in a supercell of 64 atoms whose images lie 13.9 Å apart. There, at one mean-value k-point, away from Γ, VASP relaxed nine defect structures with PBEsol, and then, with r²SCAN, the best at each charge that the defect held. A relaxation stops, often at its first step in the second functional, once it is predicted to gain under 4 meV more in the first or 8 meV in the second, and that gain is counted. One that runs out of steps may have up to 50 meV left. The size correction (after Kumagai and Oba) uses a static permittivity of 9.1 to 16.0 by axis. Of two sites it is on the one that is lowest at a charge of −1, by 0.13 eV in PBEsol. Its other charges were started only there, and on another site its levels may differ.", "Only the nearest neighbours are listed, so longer bonds may be left out.", "The remaining notes are on the crystal's structure and ground state.", "In an intermetallic compound, boride, carbide or silicide of a transition metal, the gap in r²SCAN can be too wide as well as too narrow."], "caution": "Some of these results are doubtful; see the notes after them.", "structure": {"origin_choice": 2, "cell": {"a": 6.943, "b": 12.505, "c": 6.136}, "sites": [["Rb", "2a", 0.25, 0.25, 0.0705], ["Rb", "4e", 0.25, 0.0149, 0.6661], ["Au", "2b", 0.25, 0.75, 0.8096], ["Ge", "4e", 0.25, 0.6404, 0.1724], ["Ge", "4f", 0.5543, 0.25, 0.5576]], "relaxed_in": "r²SCAN", "starting_structure": "a measured one from the Crystallography Open Database"}, "values": {"host_band_gap_eV": 1.32, "stable_charges": null, "transition_levels": null}, "ground_state": {"method": "r²SCAN", "program": "our DFT code", "energy_above_hull_meV_per_atom": 0, "magnetic_order": "none"}, "notes_on_the_results": {"notes": ["VASP then ran HSE06 on two of the defect's structures and on the perfect cell, with the atoms held. Those are the states that were stable in r²SCAN or might become so, and the hybrid hasn't tested any other charge. The valence-band top is the perfect cell's highest level, moved by r²SCAN's step from its k-point to the true top, and the gap of 1.3 eV is HSE06's by our DFT code. These values leave out spin–orbit coupling, which narrows the ground state's gap by 0.09 eV.", "A charge of +1 isn't counted, since its last carriers are probably the band's own, which only so small a cell holds near the defect.", "As the Fermi level rises through the gap, the defect's charge seems to go from +1 to −1. (+1/−1) isn't settled: at a charge of 0, the search for a trapped hole found only one that has at most a quarter of its orbital on any one atom, and whose depth this method can't give. The charge of +1 may not be stable at all, since the state at a charge of 0 may lie lower.", "Counting from the valence-band top, the study from r²SCAN's energies, in the same gap, has (+1/−1) unsettled at 0.16 eV. Not all of that study's levels are settled.", "At a charge of −1, it has 1 Au at 2.56 Å and 3 Ge at 2.59 to 2.80 Å, where Ge had 3 Ge at 2.54 to 2.74 Å and 1 Au at 2.61 Å. At a charge of +1, it has 1 Au at 2.52 Å and 3 Ge at 2.62 to 2.90 Å, where Ge had 3 Ge at 2.54 to 2.74 Å and 1 Au at 2.61 Å.", "At a charge of +1 a carrier has a wide orbital, which in so small a cell gains up to 0.06 eV too much by exchange with itself, so it may be bound that much less.", "These further numbers aren't settled. By HSE06's own states, at +1 and −1, (+1/−1) lies 0.26 eV above the valence-band top. The energy of a hole in a wide orbital depends on the cell. At its one k-point, the perfect crystal's highest filled level lies 0.04 eV below the valence-band top, and the hole gains up to 0.06 eV by exchange with itself."], "on_the_method": {"known_error": "Only two deep acceptors' levels were checked, which were 0.06 and 0.13 eV deeper than measured."}}, "run_times": {"this_property": ["Our DFT code, r²SCAN single point (16 atoms, 18 k-points): 15 s on 4 vCPUs (AMD EPYC).", "Our DFT code, HSE06 single point with band energies (16 atoms, 32 k-points, bands at 5 k-points): 3.3 min on 32 vCPUs (AMD EPYC).", "Our DFT code, r²SCAN single point with band energies (16 atoms, 75 k-points, bands at 4 k-points): 29 s on 4 vCPUs (AMD EPYC).", "Our DFT code, r²SCAN DFPT Γ-point phonons, permittivity and Born charges with their ground state (16 atoms, 48 k-points, 168-point k-mesh for the density and further k-points of its own for the field's response): 4.0 min on 16 vCPUs (AMD EPYC).", "pydefect, finite-size charge corrections, 31 runs: 2 to 5 s each on 4 vCPUs (AMD EPYC), summing to 82 s.", "Its runs, timed or not, include those on the perfect crystal, and the semilocal search for the defect's structures."]}}